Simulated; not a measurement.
{"formula": "Ba2MgSi2O7", "space_group": "C2/c", "property": "point defect", "of": {"defect": "N on O's site", "site": ["O", "4e", 0, 0.3343, 0.25]}, "method": {"name": "r²SCAN supercell at one k-point, searched from several starting structures in PBEsol, relaxed in VASP, given its energies by single points in our DFT code, corrected for its size, and set against HSE06's band edges", "program": "VASP 6.6.1 for the supercells' structures, with our DFT code for their energies, our DFT code for the band edges and the permittivity, and pydefect 0.10.1 for the correction", "known_error": "Twenty-four acceptors' levels were 0.26 eV from measured ones on average, and mostly too deep; formation energies were 0.5 eV off for Schottky and Frenkel pairs, nearly all in halides, and a like calculation of neutral oxygen vacancies was 0.8 eV off. All those tests but the oxygen vacancies' had VASP's energies for the supercells, and not our DFT code's. The cells weren't relaxed again in our DFT code, which would usually change the energies only slightly. A capture's relaxation and emission peak are more sensitive to that."}, "notes": ["Each charge's spin was chosen at a k-point that splits degenerate levels, and in PBEsol unless another came close there, so a higher one may be the true one. Only the nearest neighbours are listed, so longer bonds may be left out. HSE06 often makes so wide a gap too narrow, by a few tenths of an eV or, in the widest, by over 2 eV, so levels may lie further from one edge or both than is given, and one just inside the true gap may be missed. The edges' error also passes into the formation energies of charged states, and of those with a shallow or localised carrier.", "The remaining notes are on the crystal's structure and ground state.", "The gap in r²SCAN is typically 20 to 30% too narrow, by our tests."], "caution": "Some of these results are doubtful; see the notes after them.", "structure": {"cell": {"a": 8.429, "b": 10.739, "c": 8.463, "beta": 110.77}, "sites": [["Ba", "8f", 0.2264, 0.0437, 0.4742], ["Mg", "4e", 0, 0.7417, 0.25], ["Si", "8f", 0.1145, 0.2835, 0.1367], ["O", "4e", 0, 0.3343, 0.25], ["O", "8f", 0.0291, 0.3523, 0.9551], ["O", "8f", 0.1105, 0.1337, 0.132], ["O", "8f", 0.1983, 0.1567, 0.7673]], "relaxed_in": "r²SCAN", "starting_structure": "a calculated one from the Materials Project"}, "values": {"host_band_gap_eV": 6.25, "stable_charges": [1, 0, -1], "transition_levels": [{"charges": "+1/0", "above_valence_band_eV": null, "below_conduction_band_eV": null}, {"charges": "0/-1", "above_valence_band_eV": 2.38, "below_conduction_band_eV": 3.87}], "formation_energy_with_fermi_level_at_valence_band_top_eV": {"+1": null, "0": 2.19, "-1": 4.57}, "formation_energy_with_fermi_level_in_mid_gap_eV": 1.44, "growth_for_these_energies": {"favours_the_defect": "most", "chemical_potentials_from_elements_at_0_K_eV": {"N": -1.03, "O": -4.08}, "in_equilibrium_with": ["N₂ gas at 1000 K and 1 bar", "solid MgO from the Materials Project", "solid Ba₂SiO₄ from the Materials Project", "solid BaSi₂O₂N₂ from the Materials Project"]}, "unpaired_electrons": {"+1": null, "0": 1, "-1": 0}, "capture_of_a_carrier": {"charge_before": 0, "captures": "electron", "zero_phonon_line_eV": 3.87, "relaxation_energy_eV": null, "mean_phonon_energy_meV": null, "huang_rhys_factor": null, "classical_barrier_to_nonradiative_capture_eV": null, "emission_peak_if_radiative_eV": null, "emission_width_at_300_K_eV": null}}, "ground_state": {"method": "r²SCAN", "program": "our DFT code", "energy_above_hull_meV_per_atom": 0, "magnetic_order": "none"}, "notes_on_the_results": {"notes": ["Charges from +1 to −1 were calculated, in a supercell of 72 atoms whose images lie 9.6 Å apart. There, at one mean-value k-point, away from Γ, VASP relaxed twelve defect structures with PBEsol, and then, with r²SCAN, the best at each charge that the defect held. A relaxation stops, often at its first step in the second functional, once it is predicted to gain under 4 meV more in the first or 8 meV in the second, and that gain is counted. One that runs out of steps may have up to 50 meV left. The size correction (after Kumagai and Oba) uses a static permittivity of 7.3 to 9.7 by axis. Of three sites it is on the one that is lowest at a charge of −1, by 0.87 and 0.96 eV in PBEsol. Its other charges were started only there, and on another site its levels may differ. Of the four sites that O has, only three were calculated.", "Aligned by the mean electrostatic potential, HSE06's valence-band top lies 0.81 eV below r²SCAN's, and its conduction-band bottom 0.25 eV above r²SCAN's, whose gap is 5.19 eV with the supercell's settings. Unless it is said below, a deep level stays put while those edges move, so its depth changes by that edge's shift.", "The formation energies and levels are from single points in our DFT code with r²SCAN, at the same k-point, on the structures that VASP relaxed: the perfect cell's and the defect's at charges of +1, 0 and −1. The elements' energies are our DFT code's too, as the chemical potentials are. The structures, the spins, the orbitals that decide which states count and the relaxation that follows a capture are VASP's. So are r²SCAN's own gap and band edges above.", "At a charge of −1, it has 2 Si at 1.67 Å, where O had 2 Si at 1.67 Å. At a charge of 0, with one unpaired electron and 65% of the atoms' spin on one N, it has 2 Si at 1.71 Å, where O had 2 Si at 1.67 Å. At a charge of +1, with two unpaired electrons and 58% of the atoms' spin on one N, it has 2 Si at 1.76 Å, where O had 2 Si at 1.67 Å.", "At a charge of 0 the defect can capture an electron from the conduction-band bottom, which frees 3.87 eV. The energy that the atoms then give to phonons is too sensitive to the small forces that were left on the initial structure, so it isn't given, and nor is what follows from it. Any error in HSE06's gap passes into these energies.", "N₂ and O₂ are taken as no richer than at 1000 K and 1 bar, and all else is at 0 K. With the Fermi level less than 1.69 eV below the conduction-band bottom its energy is below zero, so it would form until it had pushed the Fermi level back.", "Another form of this crystal is 1 meV per atom lower, so this one may be unstable to a distortion that this supercell can't hold.", "With two or more holes, this defect may have a lower structure than the search found, since the atoms around it can then bond or move in more ways than were tried. So the values that this is likeliest to change aren't given, and the others are for the structures that were found."]}, "run_times": {"this_property": ["Our DFT code, r²SCAN single point (24 atoms, 30 k-points): 12 s on 4 vCPUs (AMD EPYC).", "Our DFT code, HSE06 single point with band energies (24 atoms, 18 k-points, bands at 1 k-point): 72 s on 16 vCPUs (AMD EPYC).", "Our DFT code, r²SCAN single point with band energies (24 atoms, 63 k-points, bands at 4 k-points): 9 s on 16 vCPUs (AMD EPYC).", "Our DFT code, r²SCAN DFPT Γ-point phonons, permittivity and Born charges with their ground state (24 atoms, 30 k-points, further k-points of its own for the field's response): 49 s on 16 vCPUs (AMD EPYC).", "pydefect, finite-size charge corrections, 13 runs: 2 to 3 s each on 4 vCPUs (AMD EPYC), summing to 27 s.", "Our DFT code, r²SCAN single point, 4 runs (72 atoms, 1 k-point): from 25 s to 1.7 min (spin-polarised, charged cell) on 4 vCPUs (Intel Xeon), summing to 4.2 min.", "Its runs, timed or not, include those on the perfect crystal, and any on an element, but not those behind its hull of competing phases."]}}